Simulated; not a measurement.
{"formula": "K2LiCoH6", "space_group": "P-3m1", "property": "lattice thermal conductivity", "of": {"temperature_K": 600}, "method": {"name": "the phonons' Boltzmann equation with three-phonon, four-phonon and isotope scattering, and wave-like tunnelling between branches, on forces from r²SCAN", "program": "The DFT code, phono3py 4.13 and FourPhonon 1.3, with our own scripts for the force constants", "known_error": "In our tests near 300 K, some in PBEsol, crystals that were too anharmonic for this method or had imaginary modes came out at 0.3 to 4 times the measured value."}, "notes": ["The crystal is taken as perfectly ordered, and any mixing of its elements on one kind of site, as in a solid solution, would usually lower the conductivity, and greatly if their masses differ widely.", "Wavevectors q are in the reciprocal axes of the conventional cell.", "The remaining notes are on the crystal's structure and ground state.", "The gap in r²SCAN is typically 20 to 30% too narrow, by our tests."], "caution": "Some of these results are doubtful; see the notes after them.", "values": {"conductivity_W_per_m_K": null}, "structure": {"cell": {"a": 5.583, "c": 4.694}, "sites": [["K", "2d", "1/3", "2/3", 0.276], ["Li", "1a", 0, 0, 0], ["Co", "1b", 0, 0, 0.5], ["H", "6i", 0.1315, 0.8685, 0.6913]], "relaxed_in": "r²SCAN", "starting_structure": "a calculated one, made by putting other elements into a structure from the Materials Project or the Crystallography Open Database and relaxing it with the learned potential PET-OMat"}, "ground_state": {"method": "r²SCAN", "program": "dft", "energy_above_hull_meV_per_atom": 0, "magnetic_order": "none"}, "notes_on_the_results": {"notes": ["The conductivity isn't settled, since the calculation gives its phonons a mean width of 14.3% of their frequencies, which is too wide for the method, whose limit is 8%. That width may be the method's error, since the crystal has stiff bonds, with phonons up to 1753 cm⁻¹, and where such bonds swing, as in a molecular ion, this method can overstate four-phonon scattering. Without four-phonon scattering, whose calculated rates are unsure once they are so high, the mean width would be 5.6%. The fitted force constants give no imaginary phonon.", "The solution itself came to 3.41 W/(m K), as a mean over directions. That and the figures below may be far off, and count as no values. In our tests, crystals that were too anharmonic mostly came out at 0.4 to 0.9 times their measured conductivities, but CuI at 4 times. The force constants were fitted to the forces in 96 randomly displaced supercells, with Born charges found by perturbation theory with r²SCAN.", "By direction, the solution came to 2.53 W/(m K) in the plane of a and b, and 5.17 along c.", "The heat capacity is 2.43 MJ/(m³ K). In displacements as large as classical thermal motion's, the cubic forces are 28% of the harmonic ones. The strongest bonds set that figure, which says little of a loosely held atom. Over all the modes, most of which carry little heat, the phonons' widths are on average 14.3% of their frequencies, and would be 5.6% without four-phonon scattering. Four-phonon collisions make 22% of the scattering of those that carry the heat.", "Half of the heat is carried by phonons below 71 cm⁻¹, and nine tenths below 174, in a spectrum that reaches 1753 and whose widest gap runs from 1037 to 1477. Half is carried by free paths of over 11 nm, in modes that hold 2.4% of the heat capacity. Half is carried by phonons that are faster than 3.3 km/s, and half by those that live longer than 3.7 ps. These medians follow whichever modes still carry the heat, so more scattering can raise them. Those figures are of the mean over directions. In the worst one, half of the heat is carried by modes that hold 1.4% of the heat capacity, and the carriers' velocities have a median component that way of 1.9 km/s, and their lifetimes a median of 3.6 ps. In the best, those are 1.3%, 3.6 km/s and 4.1 ps.", "By frequency, in steps of 25 cm⁻¹ from zero, the shares of the heat are 6, 19, 27, 14, 12, 9, 5, 4 and 4%, with 1% above 225. By branch, counted from the lowest at each wavevector, the first 6 carry 27, 16, 18, 10, 6 and 4%, and the other 24 together 20%.", "These are the 8 modes with the largest shares of the heat on this mesh of 891 wavevectors, each with its number of equivalent wavevectors, its frequency, speed and lifetime, and their joint share: branch 3 at q = (1/9, 0, 0), ×6, 37 cm⁻¹, 4.7 km/s, 7.2 ps, 2.2%; branch 3 at q = (0, 1/9, 1/11), ×6, 39 cm⁻¹, 4.1 km/s, 11 ps, 2.2%; branch 3 at q = (0, 0, 1/11), ×2, 36 cm⁻¹, 5.0 km/s, 17 ps, 1.8%; branch 1 at q = (1/9, 2/9, 1/11), ×12, 51 cm⁻¹, 3.8 km/s, 7.1 ps, 1.7%; branch 2 at q = (1/9, 0, 0), ×6, 22 cm⁻¹, 2.9 km/s, 14 ps, 1.6%; branch 1 at q = (2/9, 2/9, 1/11), ×12, 59 cm⁻¹, 3.7 km/s, 6.9 ps, 1.5%; branch 1 at q = (1/9, 0, 1/11), ×6, 24 cm⁻¹, 2.5 km/s, 21 ps, 1.5%; branch 1 at q = (2/9, 1/9, 1/11), ×12, 50 cm⁻¹, 3.5 km/s, 7.4 ps, 1.5%. The modes nearest Γ also stand for the longer waves that the mesh misses, so their shares, and those of the lowest frequencies, depend on the mesh. The four-phonon rates are sampled at random, so the lifetime and share of a mode that is scattered mostly that way can be far off.", "It would be 38% higher without four-phonon scattering, 1% higher with one isotope of each element, and 3% lower by relaxation times, which treat every collision as resisting the flow. Tunnelling between modes gives 12% of it, or 0.41 W/(m K), which is left out of the shares of the heat above. Our own correction for the longest sound waves, which phono3py's mesh samples poorly, gives 6% of the conductivity. In grains of 100 nm, whose walls scatter every phonon, it is 2.99 W/(m K), or 88% as much. That includes 0.41 W/(m K) of tunnelling, which was calculated again with the walls' scattering added to the modes' widths. Of the heat in those grains, tunnelling aside, half is carried below 79 cm⁻¹ and nine tenths below 176, and the lowest three branches carry 58%. With tunnelling, the conductivity within such a grain is 2.26 W/(m K) along a, 2.26 along b and 4.45 along c. Tunnelling isn't calculated again for the mean values without four-phonon scattering and with one isotope of each element, but is held at 0.41 W/(m K).", "By the fitted force constants, the lowest optical mode at Γ is 98 cm⁻¹, moving the atoms mostly along c, with 100% of its kinetic energy on K; and the lowest mode of the waves that double the cell, at M, is 47 cm⁻¹, moving the atoms mostly along c, with 67% of its kinetic energy on Co and 20% on K. A mode can be low because its atoms are heavy, so these shares needn't show which atom is held most loosely.", "At 600 K its phonons are strongly damped. Heat then also shifts their frequencies, which is left out, and can change the value by a third or more. The widths and the four-phonon share may be too high, and the conductivity too low, since the crystal has stiff bonds, with phonons up to 1753 cm⁻¹, and where such bonds swing, as in a molecular ion, this method can overstate four-phonon scattering. Hydrogen's zero-point motion is large, and its effect on the force constants is left out. In our test, r²SCAN gave LiH 1.5 times its measured conductivity, and NaH 3 times a pressed pellet's.", "A separate calculation of its harmonic spectrum, by frozen waves, found no imaginary mode at its own wavevectors."]}, "run_times": {"this_property": ["Drawing of randomly displaced supercells: 1 s on 4 vCPUs (AMD EPYC).", "r²SCAN single point, 72 runs: from 6 s (40 atoms, 18 k-points) to 35 s (50 atoms, 36 k-points) on 16 vCPUs, summing to 13 min.", "r²SCAN single point, 28 runs: from 11 s (30 atoms, 18 k-points) to 23 s (40 atoms, 12 k-points) on 4 vCPUs (Intel Xeon), summing to 8.1 min.", "r²SCAN DFPT permittivity and Born charges with their ground state (10 atoms, 150 k-points, further k-points of its own for the field's response): 10 s on 16 vCPUs (Intel Xeon).", "phono3py and FourPhonon, phonon Boltzmann transport with three-phonon scattering and randomly sampled four-phonon processes, after a fit of force constants to given forces (10 atoms, 891 three-phonon q-points): 2.8 min on 16 vCPUs (Intel Xeon).", "Together these used 4.8 vCPU-hours."]}}